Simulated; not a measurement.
{"formula": "Rb2TiW3O12", "space_group": "C2", "property": "relaxed structure and formation energy", "method": {"name": "r²SCAN", "program": "dft", "known_error": "On oxides and halides in our tests, it missed measured formation enthalpies by 0.07 eV per atom and volumes by 1% on average. Its competing phases and elements may have used any of our builds. Put on one zero, their energies agreed within 0.13 meV per atom in nine of ten, but about one magnetic run in fifty ended in another state."}, "notes": ["The values with spin–orbit coupling rest on a further run, with no atom moved. All the others leave it out.", "The hull is built from a list of measured and predicted phases of these elements, in the same method. Most of those were relaxed by a learned potential and then loosely by DFT, which in a few left the potential's cell as it was.", "In our tests the cohesive energies of 22 transition metals missed by 0.4 eV per atom on average, and a compound carries its elements' errors in proportion.", "A label such as W1 counts that element's sites, in the structure's order.", "The formation energy is relative to bcc Rb, ω-Ti (lower in r²SCAN than its usual form), bcc W and O₂ molecules.", "Our list of phases has no other structure of this formula, so none was compared.", "The relaxed crystal is itself among the listed phases, one from the Materials Project.", "In a wide-gap oxide of Ti, V, Nb, Ta, Mo or W, the gap in r²SCAN is typically 0 to 15% below the measured edge of absorption, by our tests."], "structure": {"cell": {"a": 12.264, "b": 7.412, "c": 7.173, "beta": 123.64}, "sites": [["Rb", "4c", 0.136, 0, 0.377], ["Ti", "2a", 0, 0.571, 0], ["W", "2b", 0, 0.5191, 0.5], ["W", "4c", 0.2494, 0.2737, 0.0203], ["O", "4c", 0.0594, 0.5628, 0.3144], ["O", "4c", 0.1267, 0.361, 0.6862], ["O", "4c", 0.1306, 0.732, 0.6847], ["O", "4c", 0.1266, 0.3779, 0.0569], ["O", "4c", 0.1283, 0.7478, 0.0595], ["O", "4c", 0.1822, 0.0505, 0.9402]], "relaxed_in": "r²SCAN", "before_relaxation": {"source": "a calculated one from the Materials Project", "space_group": "C2", "cell": {"a": 12.643, "b": 7.39, "c": 7.324, "beta": 124.68}, "sites": [["Rb", "4c", 0.1421, 0, 0.3905], ["Ti", "2a", 0, 0.5343, 0], ["W", "2b", 0, 0.5338, 0.5], ["W", "4c", 0.2497, 0.2839, 0.0001], ["O", "4c", 0.061, 0.5369, 0.3144], ["O", "4c", 0.1265, 0.349, 0.687], ["O", "4c", 0.1258, 0.7222, 0.6871], ["O", "4c", 0.1273, 0.349, 0.0622], ["O", "4c", 0.1268, 0.7228, 0.0608], ["O", "4c", 0.1873, 0.0352, 0.9391]]}}, "values": {"formation_energy_eV_per_atom": -2.552, "energy_above_hull_meV_per_atom": 0, "cohesive_energy_eV_per_atom": 6.12, "band_gap_eV": 3.31, "gap_is_direct": false, "least_direct_gap_eV": 3.35, "density_g_per_cm3": 5.89, "volume_Å3_per_atom": 15.08, "magnetic_order": "none", "formation_energy_with_spin_orbit_eV_per_atom": -2.543, "band_gap_with_spin_orbit_eV": 3.24, "least_direct_gap_with_spin_orbit_eV": 3.31, "dimensions_of_bonding": 3, "is_polar": true, "nearest_neighbours_Å": {"W–O": 1.79, "Ti–O": 1.91, "Rb–O": 2.91}, "neighbours": {"Rb": "13 O at 2.91 to 3.64 Å [1 more O at 3.77 Å]", "Ti": "6 O (2 at 1.91, 2 at 1.95 and 2 at 1.98 Å) [TiO₆ octahedron]", "W1": "6 O (2 at 1.81, 2 at 1.87 and 2 at 2.11 Å) [WO₆ octahedron, uneven bonds, angles 82 to 99°]", "W2": "6 O at 1.79 to 2.18 Å [WO₆ octahedron, uneven bonds, angles 80 to 100°]", "O1": "1 W at 1.87 Å, 1 Ti at 1.95 Å (W–O–Ti 142°) and 2 Rb at 3.15 and 3.33 Å", "O2 and O6": "2 W (1 at 1.79 to 1.81 and 1 at 2.11 to 2.18 Å) (139 to 145° apart) and 2 Rb at 3.27 to 3.52 Å", "O3": "2 W at 1.81 and 2.11 Å (135° apart) and 3 Rb (1 at 3.00, 1 at 3.57 and 1 at 3.64 Å)", "O4": "1 W at 1.84 Å, 1 Ti at 1.98 Å (W–O–Ti 152°) and 2 Rb at 3.56 and 3.58 Å", "O5": "1 W at 1.89 Å, 1 Ti at 1.91 Å (W–O–Ti 134°) and 2 Rb at 2.91 and 3.54 Å"}, "shortest_distances_of_other_pairs_Å": {"Ti–W": 3.5, "W–W": 3.62, "Rb–Ti": 3.9}, "lowest_mixture_of_other_formulas": [{"formula": "Rb2W4O13", "space_group": "P1", "share_of_atoms": 0.528, "formation_energy_eV_per_atom": -2.375, "structure_is_by_analogy": true}, {"formula": "Rb2W2O7", "space_group": "P2_1/c", "share_of_atoms": 0.306, "formation_energy_eV_per_atom": -2.39, "structure_is_from": "the Materials Project"}, {"formula": "TiO2", "space_group": "I4_1/amd", "share_of_atoms": 0.167, "formation_energy_eV_per_atom": -3.326, "structure_is_from": "the Materials Project"}], "energy_above_that_mixture_meV_per_atom": -14}, "notes_on_the_results": {"notes": ["DFT reaches this structure both by itself and after a learned potential has taken the relaxation's first steps. No distortion of lower symmetry was looked for, except any that an order of spins or orbitals brings, so the crystal may be unstable against one.", "Through its 6 O, Ti shares corners with 6 W. Through its 6 O, each W shares corners with 2 Ti and 4 W (W–O–W 135 to 145°). That count leaves out Rb.", "The TiO₂ in the mixture lies 14 meV per atom below its usual form, which is in space group P4_2/mnm (COD 9001681).", "No moments survive from a start with parallel spins.", "The band gap is indirect, from the zone-boundary point k = (1, 0, −0.5) to the zone-boundary point k = (1, 0, 0). The least direct gap lies at the zone-boundary point k = (1, 0, 0). Here k is in the reciprocal axes of the conventional cell."]}, "run_times": {"relaxation_and_ground_state": ["The learned potential PET-MAD, first guess at the structure, which DFT may not use (18 atoms): 15 s on 4 vCPUs (AMD EPYC).", "r²SCAN single point, 2 runs (18 atoms, 36 k-points, spin-polarised): 10 to 16 s each on 16 vCPUs (Intel Xeon).", "r²SCAN single point, 2 runs (18 atoms): 12 s (24 k-points) and 48 s (144 k-points) on 4 vCPUs (Intel Xeon 6975P-C).", "r²SCAN relaxation (18 atoms, 36 k-points, 7 steps): 4 s on one H100 GPU.", "r²SCAN relaxation (18 atoms, 24 k-points, 10 steps): 25 s on 4 vCPUs (Intel Xeon 6975P-C).", "r²SCAN single point with band energies (18 atoms, 36 k-points, bands at 77 k-points): 3 s on one H100 GPU.", "r²SCAN single point with band energies (18 atoms, 36 k-points, bands at 28 k-points): 14 s on 4 vCPUs (AMD EPYC 9R45).", "r²SCAN+SOC single point with band energies (18 atoms, 24 k-points, bands at 11 k-points): 3 s on one H100 GPU.", "Together these used 15 vCPU-minutes and 10 s of an H100."]}}